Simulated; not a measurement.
{"formula": "ScHfAl2", "space_group": "P4/mmm", "property": "plasma frequency and Fermi velocity", "method": {"name": "r²SCAN", "program": "The DFT code and BoltzTraP2 26.3.1", "known_error": "In our tests on 28 metals, its plasma frequencies missed the measured ones by 13% in the median and were mostly too high, most of all in the magnets Fe and FeSn, at 1.7 and 2.6 times the measured."}, "notes": ["BoltzTraP2 interpolated the bands from 2176 irreducible k-points. The sums over the Fermi surface are at 300 K, without spin–orbit coupling. The plasma frequency is Drude's, unscreened. All electrons are taken to have one mean free path λ, which isn't calculated. Correlations that make electrons heavier are left out.", "These are the figures of the magnetic order that is given, and can change much with that order."], "caution": "The crystal's structure or ground state is in some doubt; see the notes after the results.", "values": {"plasma_frequency_eV": 4.49, "rms_fermi_velocity_1e5_m_per_s": 5.32, "resistivity_times_mean_free_path_1e-16_ohm_m2": 13.7, "lowest_plasma_frequency_eV": 4.19, "highest_plasma_frequency_eV": 4.64, "resistivity_times_mean_free_path_along_best_axis_1e-16_ohm_m2": 13.3, "resistivity_times_mean_free_path_along_worst_axis_1e-16_ohm_m2": 14.5}, "structure": {"cell": {"a": 4.259, "c": 4.184}, "sites": [["Sc", "1a", 0, 0, 0], ["Hf", "1c", 0.5, 0.5, 0], ["Al", "2e", 0, 0.5, 0.5]], "relaxed_in": "r²SCAN", "starting_structure": "a calculated one from the Alexandria database"}, "ground_state": {"method": "r²SCAN", "program": "dft", "energy_above_hull_meV_per_atom": 86, "magnetic_order": "antiferromagnetic"}, "notes_on_the_results": {"notes": ["The plasma frequency is 4.64 eV in the ab plane and 4.19 along c, with a root mean square of 4.49. On their own k-mesh, these sums have 0.52 states per eV and atom at the Fermi level.", "The resistivity times λ is 13.3 × 10⁻¹⁶ Ω m² in the ab plane and 14.5 along c, with a harmonic mean of 13.7.", "The remaining notes are on the crystal's structure and ground state.", "DFT often gives a metal weak moments that the real one lacks, so this one's may not be real."]}, "run_times": {"this_property": ["r²SCAN single point with band energies, 10 runs (8 atoms, 1,440 k-points, spin-polarised): from 17 s (bands at 60 k-points) to 1.9 min (bands at 1,088 k-points) on 16 vCPUs (Intel Xeon), summing to 5.7 min.", "BoltzTraP2, band interpolation and Boltzmann transport, 5 runs (8 atoms): from 5 s (10 bands, 60 irreducible k-points) to 41 s (12 bands, 2,176 irreducible k-points) on 4 vCPUs (AMD EPYC), summing to 69 s.", "Together these used 95 vCPU-minutes."]}}